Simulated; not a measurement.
{"formula": "Pd5ZnSe", "space_group": "P4/mmm", "property": "relaxed structure and formation energy", "method": {"name": "r²SCAN", "program": "dft", "known_error": "On alloys and other crystals with few anions or none in our tests, it missed measured formation enthalpies by 0.05 eV per atom and volumes by 1.5% on average."}, "notes": ["A learned potential took the relaxation's first steps, and DFT finished it. No distortion of lower symmetry was looked for, except any that an order of spins or orbitals brings, so the crystal may be unstable against one.", "The hull is built from a list of measured and predicted phases of these elements, in the same method. Most of those were relaxed by a learned potential and then loosely by DFT, which in a few left the potential's cell as it was.", "In our tests the cohesive energies of 22 transition metals missed by 0.4 eV per atom on average, and a compound carries its elements' errors in proportion.", "The states at the Fermi level are averaged over about 0.1 eV.", "A label such as Pd1 counts that element's sites, in the structure's order.", "Our list of phases has no other structure of this formula, so none was compared."], "values": {"formation_energy_eV_per_atom": -0.343, "energy_above_hull_meV_per_atom": 0, "cohesive_energy_eV_per_atom": 3.84, "band_gap_eV": 0.0, "states_at_fermi_level_per_eV_per_atom": 0.26, "unenhanced_sommerfeld_coefficient_mJ_per_K2_per_mol_of_atoms": 0.61, "density_g_per_cm3": 10.26, "volume_Å3_per_atom": 15.64, "magnetic_order": "none", "dimensions_of_bonding": 3, "is_polar": false, "nearest_neighbours_Å": {"Pd–Se": 2.55, "Pd–Pd": 2.74, "Pd–Zn": 2.74}, "neighbours": {"Pd1": "8 Pd at 2.74 Å and 4 Zn at 2.80 Å [cuboctahedron]", "Pd2": "2 Se at 2.55 Å, 7 Pd (2 at 2.74, 4 at 2.80 and 1 at 3.21 Å) and 2 Zn at 2.74 Å", "Zn": "12 Pd (8 at 2.74 and 4 at 2.80 Å) [cuboctahedron]", "Se": "8 Pd at 2.55 Å [SePd₈ cube]"}, "shortest_distances_of_other_pairs_Å": {"Zn–Zn": 3.96}, "lowest_mixture_of_other_formulas": [{"formula": "Pd2Zn", "space_group": "Pnma", "share_of_atoms": 0.429, "formation_energy_eV_per_atom": -0.48, "structure_is_from": "the Materials Project"}, {"formula": "Pd4Se", "space_group": "P-42_1c", "share_of_atoms": 0.397, "formation_energy_eV_per_atom": -0.174, "structure_is_from": "the Materials Project"}, {"formula": "Pd7Se4", "space_group": "P2_12_12", "share_of_atoms": 0.175, "formation_energy_eV_per_atom": -0.302, "structure_is_from": "the Materials Project"}], "energy_above_that_mixture_meV_per_atom": -15}, "structure": {"cell": {"a": 3.955, "c": 6.998}, "sites": [["Pd", "1a", 0, 0, 0], ["Pd", "4i", 0, 0.5, 0.2707], ["Zn", "1c", 0.5, 0.5, 0], ["Se", "1b", 0, 0, 0.5]], "relaxed_in": "r²SCAN", "before_relaxation": {"source": "a calculated one from the Materials Project", "space_group": "P4/mmm", "cell": {"a": 3.958, "c": 7.01}, "sites": [["Pd", "1a", 0, 0, 0], ["Pd", "4i", 0, 0.5, 0.2716], ["Zn", "1c", 0.5, 0.5, 0], ["Se", "1b", 0, 0, 0.5]]}}, "notes_on_the_results": {"notes": ["The formation energy is relative to fcc Pd (ferromagnetic in r²SCAN, unlike the real metal; the moments lower it by about 10 meV per atom), hcp Zn and trigonal Se.", "The relaxed crystal is itself among the listed phases, one from the Materials Project, and the Materials Project or the COD lists a sample in its space group.", "No lower state came from starting with parallel spins.", "Its electrons could fill whole bands, but these overlap the next by at least 0.80 eV."]}, "run_times": {"relaxation_and_ground_state": ["r²SCAN single point, 5 runs (7 atoms): from 8 s (294 k-points, light settings) to 39 s (294 k-points, spin-polarised, light settings) on 4 vCPUs (Intel Xeon), summing to 1.8 min.", "r²SCAN relaxation (7 atoms, 384 k-points, 3 steps): 31 s on 4 vCPUs (Intel Xeon).", "r²SCAN single point with band energies, 3 runs (7 atoms, 392 k-points): from 11 s (bands at 21 k-points) to 24 s (bands at 205 k-points) on 4 vCPUs (Intel Xeon), summing to 48 s.", "r²SCAN single point with band energies (7 atoms, 392 k-points, bands at 592 k-points): 11 s on 16 vCPUs (AMD EPYC).", "Together these used 16 vCPU-minutes."]}}